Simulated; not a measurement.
{"formula": "Fe3SnGe", "space_group": "R-3m", "property": "plasma frequency and Fermi velocity", "method": {"name": "r²SCAN", "program": "The DFT code and BoltzTraP2 26.3.1", "known_error": "In our tests on 28 metals, its plasma frequencies missed the measured ones by 13% in the median and were mostly too high, most of all in the magnets Fe and FeSn, at 1.7 and 2.6 times the measured."}, "notes": ["BoltzTraP2 interpolated the bands from 512 irreducible k-points. The sums over the Fermi surface are at 300 K, without spin–orbit coupling. The plasma frequency is Drude's, unscreened. All electrons are taken to have one mean free path λ, which isn't calculated. Correlations that make electrons heavier are left out.", "These are the figures of the magnetic order that is given, and can change much with that order.", "The remaining notes are on the crystal's structure and ground state.", "r²SCAN puts the magnetic metals Cr, Fe and Co too low in energy beside many of their compounds, so one that has been made can seem unstable, most of all where that element is among its competing phases. r²SCAN puts grey tin, the reference for Sn, about 0.1 eV per atom too far below white tin, the metal (against the real difference in Mehl et al., arXiv:2010.07168). So a metal's formation energy can be about 0.1 eV too high for each Sn atom, as our fit to measured intermetallics also finds, with a wide scatter. That changes its energy above the hull only where elemental Sn is a competing phase.", "r²SCAN can give a metal moments that are too large, or that the real one lacks, and can choose the wrong order."], "structure": {"cell": {"a": 5.101, "c": 20.355}, "sites": [["Fe", "18h", 0.1634, 0.8366, 0.4462], ["Sn", "6c", 0, 0, 0.3317], ["Ge", "6c", 0, 0, 0.116]], "relaxed_in": "r²SCAN", "starting_structure": "a calculated one, made by putting other elements into a structure from the Materials Project or the Crystallography Open Database and relaxing it with the learned potential PET-OMat"}, "values": {"plasma_frequency_eV": 3.46, "rms_fermi_velocity_1e5_m_per_s": 3.35, "resistivity_times_mean_free_path_1e-16_ohm_m2": 16.1, "lowest_plasma_frequency_eV": 3.17, "highest_plasma_frequency_eV": 3.59, "resistivity_times_mean_free_path_along_best_axis_1e-16_ohm_m2": 15.1, "resistivity_times_mean_free_path_along_worst_axis_1e-16_ohm_m2": 18.5, "spin_polarisation_of_current_percent": 63}, "ground_state": {"method": "r²SCAN", "program": "dft", "energy_above_hull_meV_per_atom": 66, "magnetic_order": "ferromagnetic"}, "notes_on_the_results": {"notes": ["The plasma frequency is 3.59 eV in the ab plane and 3.17 along c, with a root mean square of 3.46.", "The resistivity times λ is 15.1 × 10⁻¹⁶ Ω m² in the ab plane and 18.5 along c, with a harmonic mean of 16.1.", "The mean plasma frequency is 3.13 eV for the majority spin and 1.48 eV for the minority spin, which add in squares. In these sums the two spins have 0.27 and 0.36 states per eV and atom, with root-mean-square velocities of 4.62 and 1.89 × 10⁵ m/s. With one relaxation time, the current's spin polarisation is 63%, in favour of the majority spin."]}, "run_times": {"this_property": ["r²SCAN single point with band energies, 5 runs (10 atoms, 784 k-points, spin-polarised): from 18 s (bands at 165 k-points) to 37 s (bands at 512 k-points) on 16 vCPUs (AMD EPYC), summing to 2.3 min.", "BoltzTraP2, band interpolation and Boltzmann transport, 3 runs (10 atoms, 11 bands): from 8 s (72 irreducible k-points) to 14 s (512 irreducible k-points) on 4 vCPUs (Intel Xeon), summing to 31 s.", "Together these used 38 vCPU-minutes."]}}